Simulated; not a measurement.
{"formula": "MnSe2", "space_group": "Pa-3", "property": "surface energy and band edges", "of": {"face": "(1 0 0)", "termination": "Se, with Mn at 0.69 Å beneath it as cut"}, "method": {"name": "r²SCAN on a slab, with HSE06 for the band edges that are marked so", "program": "dft", "known_error": "Magnets with a gap are untested, and on ten faces of other crystals ionisation energies were on average 0.8 eV too low in r²SCAN and 0.4 eV off in HSE06, and up to 1.7 and 1.1 too low."}, "notes": ["The slab was started in the crystal's magnetic order, and no other was tried at the face.", "The moments are sizes, for each element's outermost atoms, however deep those lie. Each is within a sphere whose radius is about 0.4 of its atom's shortest bond, so a change in that bond at the face changes the value by that alone.", "The cut breaks 9.8 Mn–Se (2.70 Å) bonds per nm², for the two new faces together.", "The slab's atoms weren't shaken in DFT, so any distortion that orders the orbitals at the face may have been missed. In our tests with a U on six faces whose ions have a choice of orbitals, shaking lowered two surface energies, by 12 and 23%.", "The slab is bare and stoichiometric. A learned potential (PET-OMat) chose its cut and starting positions, from which r²SCAN relaxed it, with its middle held. A reconstruction may have been missed.", "The remaining notes are on the crystal's structure and ground state.", "A real form can lie above another if it is made at high pressure or temperature. DFT can also misrank two forms, as r²SCAN puts rutile above anatase, and hcp Co above bcc.", "r²SCAN can choose the wrong magnetic order, or give one to a crystal that really has none."], "caution": "The crystal's structure or ground state is in some doubt; see the notes after the results.", "structure": {"cell": {"a": 6.407}, "sites": [["Mn", "4a", 0, 0, 0], ["Se", "8c", 0.3924, 0.3924, 0.3924]], "relaxed_in": "r²SCAN", "starting_structure": "a measured one from the Crystallography Open Database", "slab": {"atoms": 48, "thickness_A": 25.6, "surface_cell": {"a": 6.41, "b": 6.4, "gamma": 90.0}}}, "values": {"surface_energy_J_per_m2": 0.35, "ionisation_energy_eV": 4.88, "electron_affinity_eV": 4.11, "ionisation_energy_hse06_eV": 5.36, "electron_affinity_hse06_eV": 3.75, "gap_at_face_eV": 0.77, "tensile_surface_stress_averaged_over_directions_N_per_m": 1.1, "outer_atoms_move_out_from_slab_middle_A": {"Se": 0.06}, "moment_within_spheres_of_topmost_atoms_μB": {"Mn": 4.3}, "their_moment_within_spheres_in_the_crystal_μB": {"Mn": 4.34}}, "ground_state": {"method": "r²SCAN", "program": "dft", "energy_above_hull_meV_per_atom": 47, "magnetic_order": "antiferromagnetic"}, "notes_on_the_results": {"notes": ["The remaining notes are on the crystal's structure and ground state.", "The crystal lies 47 meV per atom above another structure of this formula, one from our own calculations in space group P-3m1.", "In rougher runs, whose k-points may differ, another magnetic order lies only 2.6 meV per Mn above the one that is given, and has a gap in r²SCAN that is about 0.4 eV narrower.", "In its magnetic order, a distortion shifts atoms by up to 0.01 Å, which is averaged out in the structure that is given.", "Without a U, the gap in r²SCAN of a compound with moments on an open d shell can be several times too narrow."]}, "run_times": {"this_property": ["The learned potential PET-OMat, first guess at the structure, which DFT may not use (24 atoms): 10 s on 4 vCPUs (AMD EPYC).", "The learned potential PET-OMat, screening and relaxations of candidate slabs, 3 runs (at most 96 atoms): from 61 s (1 face) to 4.6 min (8 faces) on 16 vCPUs, summing to 7.1 min.", "r²SCAN relaxation in a fixed cell, 6 runs (spin-polarised, cell with vacuum): from 69 s (24 atoms, 16 k-points, 6 steps) to 11 min (72 atoms, 12 k-points, 7 steps) on 16 vCPUs (AMD EPYC), summing to 26 min.", "r²SCAN relaxation in a fixed cell (120 atoms, 12 k-points, spin-polarised, cell with vacuum, 7 steps): 9.3 min on 32 vCPUs (AMD EPYC).", "r²SCAN single point, 9 runs (spin-polarised): from 18 s (24 atoms, 9 k-points, cell with vacuum) to 7.0 min (72 atoms, 24 k-points, cell with vacuum) on 16 vCPUs (AMD EPYC), summing to 25 min.", "r²SCAN single point (120 atoms, 24 k-points, spin-polarised, cell with vacuum): 9.9 min on 32 vCPUs (Intel Xeon).", "HSE06 single point with band energies (24 atoms, 18 k-points, bands at 5 k-points, spin-polarised): 67 s on 32 vCPUs (AMD EPYC).", "r²SCAN single point with band energies (24 atoms, 18 k-points, bands at 1 k-point, spin-polarised): 28 s on 4 vCPUs (AMD EPYC).", "r²SCAN single point with band energies, 2 runs (spin-polarised): 26 s (24 atoms, 75 k-points, bands at 1 k-point) and 3.1 min (48 atoms, 25 k-points, bands at 16 k-points, cell with vacuum) on 16 vCPUs (AMD EPYC).", "HSE06 single point (72 atoms, 6 k-points, spin-polarised, cell with vacuum): 37 min on 32 vCPUs (Intel Xeon).", "HSE06 single point (24 atoms, 9 k-points, spin-polarised, cell with vacuum): 2.6 min on 16 vCPUs (AMD EPYC).", "Together these used 47 vCPU-hours.", "These runs were for 3 cuts of its faces together."]}}